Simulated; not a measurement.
{"formula": "LiGa2SbO6", "space_group": "C2/c", "property": "Mössbauer parameters", "of": {"nucleus": "121Sb"}, "method": {"name": "r²SCAN", "program": "dft", "known_error": "In our tests its isomer shifts missed 16 measured ones by 0.5 mm/s on average, and its quadrupole couplings missed 83 measured ones of various elements, three of them Sb's, by 10% in the median."}, "notes": ["The parameters are for atoms at rest. Velocities are for the γ ray of 37.13 keV. The coupling is eQVzz, for the ground level's tabulated quadrupole moment Q of −543 mb (Stone, IAEA, INDC(NDS)-0833, 2021).", "The isomer shift is against InSb, from the density at the nucleus by a straight line that is fitted to the measured shifts of 16 sites. In our tests that line put InSb itself at +0.47 mm/s, and not at zero. How well it ranks similar crystals hasn't been tested.", "Spin–orbit coupling is left out, which can move the gradients at and beside Sb. In our tests it moved some heavy elements' by next to nothing, and Bi's in Bi₂Se₃ by over half.", "The remaining notes are on the crystal's structure and ground state.", "The gap in r²SCAN is typically 20 to 30% too narrow, by our tests."], "values": {"sites": {"Sb": {"isomer_shift_mm_per_s": 8.31, "quadrupole_coupling_mm_per_s": 4.85, "Vzz_1e21_V_per_m2": -11.1, "asymmetry": 0.39, "Vzz_axis": "towards a neighbouring O"}}}, "structure": {"cell": {"a": 9.571, "b": 8.987, "c": 5.2, "beta": 98.3}, "sites": [["Li", "4e", 0, 0.0854, 0.25], ["Ga", "8f", 0.1911, 0.4028, 0.2968], ["Sb", "4e", 0, 0.7405, 0.25], ["O", "8f", 0.109, 0.2549, 0.094], ["O", "8f", 0.1175, 0.1022, 0.627], ["O", "8f", 0.129, 0.4192, 0.6246]], "relaxed_in": "r²SCAN", "starting_structure": "a calculated one from the Alexandria database"}, "ground_state": {"method": "r²SCAN", "program": "dft", "energy_above_hull_meV_per_atom": 40, "magnetic_order": "none"}, "notes_on_the_results": {"notes": ["By Löwdin's projections, Sb's valence shell holds 0.96 s and 1.74 p electrons, of which the p orbital along the axis of Vzz holds 0.58 electrons, and the two across it 0.58 each on average. These counts move charge from anions to cations, so they compare only between sites with like neighbours, and to about 0.03 electron. In our tests an imbalance of under 0.2 electron followed the gradient poorly. In a few test crystals an s electron was worth about −19 mm/s of shift, and a p electron +1."]}, "run_times": {"this_property": ["r²SCAN single point with electric field gradients (20 atoms, 196 k-points): 10 s on 16 vCPUs (Intel Xeon).", "r²SCAN single point (20 atoms, 196 k-points): 18 s on 16 vCPUs (Intel Xeon).", "Together these used 7.5 vCPU-minutes."]}}